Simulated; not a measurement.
{"formula": "YRuCu", "space_group": "Imma", "property": "plasma frequency and Fermi velocity", "method": {"name": "r²SCAN", "program": "The DFT code and BoltzTraP2 26.3.1", "known_error": "In our tests on 28 metals, its plasma frequencies missed the measured ones by 13% in the median and were mostly too high, most of all in the magnets Fe and FeSn, at 1.7 and 2.6 times the measured."}, "notes": ["BoltzTraP2 interpolated the bands from 865 irreducible k-points. The sums over the Fermi surface are at 300 K, without spin–orbit coupling. The plasma frequency is Drude's, unscreened. All electrons are taken to have one mean free path λ, which isn't calculated. Correlations that make electrons heavier are left out."], "values": {"plasma_frequency_eV": 4.25, "rms_fermi_velocity_1e5_m_per_s": 4.6, "resistivity_times_mean_free_path_1e-16_ohm_m2": 13.2, "lowest_plasma_frequency_eV": 3.45, "highest_plasma_frequency_eV": 5.43, "resistivity_times_mean_free_path_along_best_axis_1e-16_ohm_m2": 8.05, "resistivity_times_mean_free_path_along_worst_axis_1e-16_ohm_m2": 19.9}, "structure": {"cell": {"a": 5.087, "b": 5.147, "c": 7.78}, "sites": [["Y", "4e", 0, 0.25, 0.6275], ["Ru", "4a", 0, 0, 0], ["Cu", "4c", 0.25, 0.25, 0.25]], "relaxed_in": "r²SCAN", "starting_structure": "a calculated one from the Alexandria database"}, "ground_state": {"method": "r²SCAN", "program": "dft", "energy_above_hull_meV_per_atom": 0, "magnetic_order": "none"}, "notes_on_the_results": {"notes": ["The plasma frequency is 5.43 eV along b, 3.59 along c and 3.45 along a, with a root mean square of 4.25. On their own k-mesh, these sums have 0.56 states per eV and atom at the Fermi level.", "The resistivity times λ is 8.05 × 10⁻¹⁶ Ω m² along b, 18.8 along a and 19.9 along c, with a harmonic mean of 13.2."]}, "run_times": {"this_property": ["r²SCAN single point with band energies, 2 runs (6 atoms, 432 k-points): 15 s (bands at 125 k-points) and 27 s (bands at 298 k-points) on 4 vCPUs (AMD EPYC).", "r²SCAN single point with band energies, 3 runs (6 atoms, 432 k-points): from 9 s (bands at 320 k-points) to 14 s (bands at 865 k-points) on 16 vCPUs (AMD EPYC), summing to 33 s.", "BoltzTraP2, band interpolation and Boltzmann transport, 3 runs (6 atoms, 6 bands): from 6 s (125 irreducible k-points) to 8 s (865 irreducible k-points) on 4 vCPUs (Intel Xeon), summing to 20 s.", "Together these used 13 vCPU-minutes."]}}